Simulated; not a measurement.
{"formula": "CrNbSe4S", "space_group": "P2_1/m", "property": "relaxed structure and formation energy", "method": {"name": "r²SCAN+rVV10", "program": "dft", "known_error": "On layered crystals in our tests, it missed measured formation enthalpies by 0.08 eV per atom and volumes by 1.9% on average. Its competing phases and elements may have used one too. Put on one zero, their energies agreed within 0.13 meV per atom in nine of ten, but about one magnetic run in fifty ended in another state."}, "notes": ["A learned potential took the relaxation's first steps, and DFT finished it. No distortion of lower symmetry was looked for, except any that an order of spins or orbitals brings, so the crystal may be unstable against one.", "The hull is built from a list of measured and predicted phases of these elements, in the same method. Most of those were relaxed by a learned potential and then loosely by DFT, which in a few left the potential's cell as it was.", "In our tests the cohesive energies of 22 transition metals missed by 0.4 eV per atom on average, and a compound carries its elements' errors in proportion.", "The states at the Fermi level are averaged over about 0.1 eV.", "A label such as Se1 counts that element's sites, in the structure's order.", "Our list of phases has no other structure of this formula, so none was compared.", "Without a U, r²SCAN+rVV10 can turn an insulating sulfide or selenide with moments into a metal, as r²SCAN did GaV₄S₈ in our tests, though most such metals had no gap in HSE06 either.", "r²SCAN+rVV10 can give a metal moments that are too large, or that the real one lacks, and can choose the wrong order."], "caution": "Some of these results are doubtful; see the notes after them.", "structure": {"cell": {"a": 9.131, "b": 3.5, "c": 10.192, "beta": 115.61}, "sites": [["Cr", "2e", 0.0734, 0.25, 0.387], ["Nb", "2e", 0.7787, 0.25, 0.8745], ["Se", "2e", 0.1381, 0.25, 0.6505], ["Se", "2e", 0.324, 0.25, 0.9855], ["Se", "2e", 0.4609, 0.25, 0.2429], ["Se", "2e", 0.72, 0.25, 0.5886], ["S", "2e", 0.0247, 0.25, 0.1335]], "relaxed_in": "r²SCAN+rVV10", "before_relaxation": {"source": "a calculated one, made by putting other elements into a structure from the Materials Project or the Crystallography Open Database and relaxing it with the learned potential PET-OMat", "space_group": "P2_1/m", "cell": {"a": 9.977, "b": 3.515, "c": 10.125, "beta": 113.33}, "sites": [["Cr", "2e", 0.0624, 0.25, 0.3854], ["Nb", "2e", 0.8006, 0.25, 0.882], ["Se", "2e", 0.1274, 0.25, 0.6499], ["Se", "2e", 0.3054, 0.25, 0.9797], ["Se", "2e", 0.4152, 0.25, 0.2356], ["Se", "2e", 0.7495, 0.25, 0.5955], ["S", "2e", 0.0215, 0.25, 0.1336]]}}, "values": {"formation_energy_eV_per_atom": -0.826, "energy_above_hull_meV_per_atom": 0, "cohesive_energy_eV_per_atom": 4.31, "band_gap_eV": 0.0, "states_at_fermi_level_per_eV_per_atom": 0.26, "unenhanced_sommerfeld_coefficient_mJ_per_K2_per_mol_of_atoms": 0.6, "density_g_per_cm3": 5.57, "volume_Å3_per_atom": 20.98, "magnetic_order": "ferromagnetic", "kind_of_order_is_decided_in_this_method": false, "net_moment_μB_per_formula_unit": 2.86, "dimensions_of_bonding": 2, "is_polar": false, "nearest_neighbours_Å": {"Se–Se": 2.37, "Cr–S": 2.42, "Cr–Se": 2.49, "Nb–S": 2.53}, "neighbours": {"Cr": "1 S at 2.42 Å and 5 Se (1 at 2.49 and 4 at 2.51 Å) [CrSSe₅ octahedron, angles 84 to 94°]", "Nb": "3 S (2 at 2.53 and 1 at 2.62 Å) and 5 Se (2 at 2.65, 2 at 2.67 and 1 at 2.73 Å)", "Se1": "3 Cr (1 at 2.49 and 2 at 2.51 Å)", "Se2 and Se3": "1 Se at 2.37 Å and 2 Nb at 2.65 to 2.67 Å", "Se4": "2 Cr at 2.51 Å and 1 Nb at 2.73 Å", "S": "1 Cr at 2.42 Å and 3 Nb (2 at 2.53 and 1 at 2.62 Å)"}, "shortest_distances_of_other_pairs_Å": {"Cr–Cr": 3.5, "Nb–Nb": 3.5, "Cr–Nb": 3.89}, "lowest_mixture_of_other_formulas": [{"formula": "CrNbSe5", "space_group": "P2_1/m", "share_of_atoms": 0.333, "formation_energy_eV_per_atom": -0.767, "structure_is_from": "the Materials Project"}, {"formula": "NbSe3", "space_group": "P2_1/m", "share_of_atoms": 0.254, "formation_energy_eV_per_atom": -0.801, "structure_is_from": "the Materials Project"}, {"formula": "Cr2S3", "space_group": "R-3", "share_of_atoms": 0.238, "formation_energy_eV_per_atom": -1.059, "structure_is_from": "the Materials Project"}, {"formula": "Nb2Se9", "space_group": "P-1", "share_of_atoms": 0.175, "formation_energy_eV_per_atom": -0.589, "structure_is_from": "the Materials Project"}], "energy_above_that_mixture_meV_per_atom": -12}, "notes_on_the_results": {"notes": ["Through its 5 Se and 1 S, Cr shares edges with 4 Cr and 2 Nb, and a corner with 1 Nb. Through its 5 Se and 3 S, Nb shares faces with 2 Nb, edges with 2 Cr and 2 Nb, and a corner with 1 Cr.", "The strongest bonds, judged by their lengths, form layers, and the shortest contact between those is Se–Se at 3.29 Å.", "The formation energy is relative to antiferromagnetic bcc Cr, bcc Nb, trigonal Se and orthorhombic S₈.", "The magnetic order is undecided, since the lowest states are too close to rank with confidence.", "It has no gap, as the valence and conduction bands overlap, by at least 0.50 eV."]}, "run_times": {"relaxation_and_ground_state": ["The learned potential PET-OMat, first guess at the structure, which DFT may not use (14 atoms): 9 s on 4 vCPUs (AMD EPYC).", "r²SCAN+rVV10 single point, 21 runs: from 10 s (14 atoms, 168 k-points, spin-polarised, light settings) to 1.8 min (56 atoms, 42 k-points, spin-polarised, light settings) on 16 vCPUs (AMD EPYC), summing to 11 min.", "r²SCAN+rVV10 relaxation, 9 runs (spin-polarised): from 33 s (14 atoms, 144 k-points, 5 steps) to 7.0 min (56 atoms, 96 k-points, 4 steps) on 16 vCPUs (AMD EPYC), summing to 22 min.", "r²SCAN+rVV10 single point with band energies, 3 runs (14 atoms, 384 k-points, spin-polarised): from 36 s (bands at 10 k-points) to 66 s (bands at 220 k-points) on 16 vCPUs (AMD EPYC), summing to 2.4 min.", "Together these used 9.4 vCPU-hours."]}}